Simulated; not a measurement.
{"formula": "PtSbTe", "space_group": "Pmn2_1", "property": "orbital make-up of the electronic states", "method": {"name": "r²SCAN+rVV10, with Löwdin's projections of the states", "program": "our DFT code", "known_error": "In our tests on 61 crystals, our DFT code and VASP agreed within 0.05 eV on a centre and 1 point on a share nine times in ten, but another choice of orbitals often changes a share by 10 to 60% of itself, and typically moves a centre by 0.1 eV, or by 0.3 for an early metal's d and 0.7 for a metal's p."}, "notes": ["Our DFT code projects the states on free atoms' orbitals, made orthogonal by Löwdin's method, and our own script averages over energy, so counts and shares are approximate.", "A shell's centre is the mean energy of the middle 80% of its filled states, over all its element's atoms, and its marks are the means around their 10% and 90% points. Its count includes its share of the bonds, so a formally empty shell has one too.", "Energies are from the Fermi level, and states are counted down to −12 eV, or −17 for Sb 5s, Sb 5p, Te 5s and Te 5p. A shell may have gaps between its marks, so its centre is a mean and needn't be a level. Weight in a distant band can pull a mark far out, and the centre too.", "Densities of states are of both spins, and are converged to about 5%, except beside narrow peaks and in dips. Those at the Fermi level are averaged over about 0.1 eV, so beside a steep edge they take in its tail.", "The rest of the states lies in shells that aren't named, such as most elements' outer s, or in no orbital, as between the atoms. Most metals' empty p shells aren't projected on, so their neighbours' counts and shares take in part of that weight.", "These states are calculated without spin–orbit coupling, which would split Pt 5d, Sb 5p and Te 5p."], "caution": "The crystal's structure or ground state is in some doubt; see the notes after the results.", "structure": {"cell": {"a": 4.159, "b": 5.464, "c": 6.536}, "sites": [["Pt", "2a", 0, 0.2373, 0], ["Sb", "2a", 0, 0.0308, 0.3692], ["Te", "2a", 0, 0.4639, 0.6297]], "relaxed_in": "r²SCAN+rVV10", "starting_structure": "a calculated one from the Alexandria database"}, "values": {"filled_shells": {"Pt 5d": {"electrons_per_atom": 8.9, "centre_eV": -4.27, "lower_mark_eV": -6.0, "upper_mark_eV": -2.5}, "Sb 5s": {"electrons_per_atom": 1.8, "centre_eV": -9.86, "lower_mark_eV": -12.1, "upper_mark_eV": -3.4}, "Sb 5p": {"electrons_per_atom": 3.1, "centre_eV": -4.21, "lower_mark_eV": -7.6, "upper_mark_eV": -1.5}, "Te 5s": {"electrons_per_atom": 1.9, "centre_eV": -12.33, "lower_mark_eV": -13.5, "upper_mark_eV": -6.4}, "Te 5p": {"electrons_per_atom": 4.1, "centre_eV": -4.22, "lower_mark_eV": -7.1, "upper_mark_eV": -1.4}}, "states_at_the_fermi_level_per_eV_per_atom": 0.52, "mean_states_per_eV_per_atom_in_ranges_from_the_fermi_level": {"−1.5 to 0 eV": 0.27, "−0.3 to 0 eV": 0.47, "0 to 0.3 eV": 0.5, "0 to 1.5 eV": 0.53}, "shares_at_the_fermi_level_percent": {"Pt 5d": 31, "Te 5p": 29, "Sb 5p": 22, "Sb 5s": 9, "Te 5s": 4, "the rest": 5}, "states_at_the_fermi_level_per_eV_per_atom_of_its_element": {"Pt 5d": 0.48, "Sb 5s": 0.14, "Sb 5p": 0.35, "Te 5s": 0.063, "Te 5p": 0.45}}, "ground_state": {"method": "r²SCAN+rVV10", "program": "our DFT code", "energy_above_hull_meV_per_atom": 70, "magnetic_order": "none"}, "notes_on_the_results": {"notes": ["Within 1.5 eV of the Fermi level the density of states, per eV and atom and averaged over about 0.1 eV, is highest (0.74) at +1.20 eV. Within 1.5 eV of the Fermi level it is lowest (0.15) at −1.15 eV.", "The remaining notes are on the crystal's structure and ground state.", "Another structure of this formula, one from the Materials Project in space group P2_13, lies 21 meV per atom below the crystal."]}, "run_times": {"this_property": ["Our DFT code, r²SCAN+rVV10 single point with density of states (6 atoms, 378 k-points, 1,920-point k-mesh for the density of states): 37 s on 16 vCPUs (AMD EPYC)."]}}